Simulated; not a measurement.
{"formula": "Rh2GaAl", "space_group": "P4/mmm", "property": "Bader charges", "method": {"name": "r²SCAN, with Bader's analysis of the density", "program": "our DFT code", "known_error": "In our tests on over 100 crystals, our DFT code's and VASP's mean charges of an element differed by 0.01 e in the median, and by about 0.3 e at most, in perchlorates, where our DFT code's match a calculation with all the electrons."}, "notes": ["A Bader charge is not an oxidation state: in a salt it's usually smaller, and in an alloy it also counts how the atoms share the space.", "Our own script averages the atoms' charges, and gives any maximum of the density on a bond between two like atoms of a non-metal or metalloid to those atoms.", "Electrons between the atoms, as in an electride, count as an atom's unless the density has a maximum there."], "values": {"mean_charges_e": {"Rh": -1.35, "Ga": 0.64, "Al": 2.07}, "mean_basin_volumes_Å3": {"Rh": 18.7, "Ga": 10.8, "Al": 5.2}}, "structure": {"cell": {"a": 4.225, "c": 2.992}, "sites": [["Rh", "2e", 0, 0.5, 0.5], ["Ga", "1a", 0, 0, 0], ["Al", "1c", 0.5, 0.5, 0]], "relaxed_in": "r²SCAN", "starting_structure": "a calculated one from the Alexandria database"}, "ground_state": {"method": "r²SCAN", "program": "our DFT code", "energy_above_hull_meV_per_atom": 2, "magnetic_order": "none"}, "run_times": {"this_property": ["Our DFT code, r²SCAN single point with Bader charges (4 atoms, 3,872 k-points): 33 s on 4 vCPUs (Intel Xeon)."]}}